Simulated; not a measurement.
{"formula": "MgGeTe2", "space_group": "R-3m", "property": "Bader charges", "method": {"name": "r²SCAN+rVV10, with Bader's analysis of the density", "program": "our DFT code", "known_error": "In our tests on over 100 crystals, our DFT code's and VASP's mean charges of an element differed by 0.01 e in the median, and by about 0.3 e at most, in perchlorates, where our DFT code's match a calculation with all the electrons."}, "notes": ["A Bader charge is not an oxidation state: in a salt it's usually smaller, and in an alloy it also counts how the atoms share the space.", "Our own script averages the atoms' charges, and gives any maximum of the density on a bond between two like atoms of a non-metal or metalloid to those atoms.", "The values leave out spin–orbit coupling."], "caution": "The crystal's structure or ground state is in some doubt; see the notes after the results.", "values": {"mean_charges_e": {"Mg": 1.62, "Ge": 0.53, "Te": -1.08}, "mean_basin_volumes_Å3": {"Mg": 7.0, "Ge": 19.7, "Te": 39.6}}, "structure": {"cell": {"a": 4.226, "c": 20.531}, "sites": [["Mg", "3a", 0, 0, 0], ["Ge", "3b", 0, 0, 0.5], ["Te", "6c", 0, 0, 0.2508]], "relaxed_in": "r²SCAN+rVV10", "starting_structure": "a calculated one from the Alexandria database"}, "ground_state": {"method": "r²SCAN+rVV10", "program": "our DFT code", "energy_above_hull_meV_per_atom": 80, "magnetic_order": "none"}, "notes_on_the_results": {"notes": ["The remaining notes are on the crystal's structure and ground state.", "In r²SCAN+rVV10, a gap as narrow as this crystal's is often half the real one, or less."]}, "run_times": {"this_property": ["Our DFT code, r²SCAN+rVV10 single point with Bader charges (4 atoms, 392 k-points): 10 s on 4 vCPUs (AMD EPYC)."]}}